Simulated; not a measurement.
{"formula": "C13H16O3", "space_group": "P2_1", "property": "orbital make-up of the electronic states", "method": {"name": "r²SCAN+rVV10, with Löwdin's projections of the states", "program": "our DFT code", "known_error": "In our tests on 61 crystals, our DFT code and VASP agreed within 0.05 eV on a centre and 1 point on a share nine times in ten, but another choice of orbitals often changes a share by 10 to 60% of itself, and typically moves a centre by 0.1 eV, or by 0.3 for an early metal's d and 0.7 for a metal's p."}, "notes": ["Our DFT code projects the states on free atoms' orbitals, made orthogonal by Löwdin's method, and our own script averages over energy, so counts and shares are approximate.", "A shell's centre is the mean energy of the middle 80% of its filled states, over all its element's atoms, and its marks are the means around their 10% and 90% points. Its count includes its share of the bonds, so a formally empty shell has one too.", "Energies are from the valence-band top, and states are counted down to −12 eV. A shell may have gaps between its marks, so its centre is a mean and needn't be a level. Weight in a distant band can pull a mark far out, and the centre too.", "The shares of the highest filled and the lowest empty state are means over any states that are degenerate with them. Those within 0.3 eV can differ, since a flatter band nearby can outweigh that state.", "The rest of the states lies in shells that aren't named, such as most elements' outer s, or in no orbital, as between the atoms.", "The remaining notes are on the crystal's structure and ground state.", "In a crystal of molecules, the gap in r²SCAN+rVV10 was typically 35 to 45% narrower than by G₀W₀ in our tests."], "caution": "Some of these results are doubtful; see the notes after them.", "structure": {"cell": {"a": 7.06, "b": 8.324, "c": 9.124, "beta": 92.27}, "sites": [["C", "2a", 0.0142, 0, 0.163], ["C", "2a", 0.0231, 0.1339, 0.4117], ["C", "2a", 0.1025, 0.5684, 0.7154], ["C", "2a", 0.1111, 0.8598, 0.2385], ["C", "2a", 0.1703, 0.1221, 0.1194], ["C", "2a", 0.1826, 0.3404, 0.3063], ["C", "2a", 0.2242, 0.9417, 0.899], ["C", "2a", 0.2226, 0.9002, 0.3542], ["C", "2a", 0.228, 0.0747, 0.3946], ["C", "2a", 0.273, 0.1847, 0.262], ["C", "2a", 0.3149, 0.0507, 0.0156], ["C", "2a", 0.3553, 0.1118, 0.5283], ["C", "2a", 0.4221, 0.1863, 0.9434], ["H", "2a", 0.0362, 0.6115, 0.4818], ["H", "2a", 0.0787, 0.4672, 0.9304], ["H", "2a", 0.0911, 0.7373, 0.2009], ["H", "2a", 0.099, 0.2221, 0.0618], ["H", "2a", 0.1095, 0.0031, 0.8374], ["H", "2a", 0.1678, 0.8318, 0.9459], ["H", "2a", 0.3041, 0.8135, 0.4191], ["H", "2a", 0.329, 0.9052, 0.8207], ["H", "2a", 0.3118, 0.0414, 0.6219], ["H", "2a", 0.349, 0.2389, 0.5586], ["H", "2a", 0.3282, 0.2535, 0.867], ["H", "2a", 0.4162, 0.9805, 0.0832], ["H", "2a", 0.4243, 0.1993, 0.2481], ["H", "2a", 0.4795, 0.2709, 0.0246], ["H", "2a", 0.4605, 0.6395, 0.1184], ["H", "2a", 0.5021, 0.082, 0.5064], ["O", "2a", 0.0318, 0.3074, 0.3898], ["O", "2a", 0.223, 0.4766, 0.2759], ["O", "2a", 0.274, 0.5698, 0.7154]], "relaxed_in": "r²SCAN+rVV10", "starting_structure": "a measured one from the Crystallography Open Database"}, "values": {"filled_shells": {"C 2p": {"electrons_per_atom": 2.8, "centre_eV": -4.67, "lower_mark_eV": -8.9, "upper_mark_eV": -1.7}, "H 1s": {"electrons_per_atom": 0.7, "centre_eV": -4.98, "lower_mark_eV": -10.1, "upper_mark_eV": -2.3}, "O 2p": {"electrons_per_atom": 4.5, "centre_eV": -4.0, "lower_mark_eV": -7.8, "upper_mark_eV": -0.8}}, "shares_within_0.3_eV_of_the_valence_band_top_percent": {"C 2p": 50, "O 2p": 45, "H 1s": 2, "the rest": 3}, "shares_within_0.3_eV_of_the_conduction_band_bottom_percent": {"C 2p": 62, "O 2p": 30, "H 1s": 2, "the rest": 6}, "shares_of_the_highest_filled_state_percent": {"C 2p": 52, "O 2p": 43, "H 1s": 2, "the rest": 2}, "shares_of_the_lowest_empty_state_percent": {"C 2p": 61, "O 2p": 29, "H 1s": 2, "the rest": 7}}, "ground_state": {"method": "r²SCAN+rVV10", "program": "our DFT code", "energy_above_hull_meV_per_atom": 172, "magnetic_order": "none"}, "notes_on_the_results": {"notes": ["What a shell has below the lowest energy that is counted, as in the 2s bands of N, O and F, is left out, so its count can be short. That limit may run through a band here, so the marks and centres of H 1s may depend on it.", "The remaining notes are on the crystal's structure and ground state.", "Its volume ends 7% smaller than in the measured structure from which it began. The calculation leaves out thermal and zero-point expansion."]}, "run_times": {"this_property": ["Our DFT code, r²SCAN+rVV10 single point with density of states (64 atoms, 36 k-points, 336-point k-mesh for the density of states): 6.2 min on 16 vCPUs (Intel Xeon)."]}}